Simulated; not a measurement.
{"formula": "YAgSnS3", "space_group": "C2/m", "property": "effective masses", "method": {"name": "r²SCAN without spin–orbit coupling or phonons, as the bare bands' conductivity masses, averaged over each edge's carriers at 300 K", "program": "The DFT code and BoltzTraP2 26.3.1", "known_error": "In our tests against HSE06 with spin–orbit coupling, r²SCAN's mean masses were 8% off for the electrons of 12 semiconductors and 13% off for the holes of nine, which were mostly too light."}, "notes": ["A carrier's mass is the harmonic mean over directions.", "The distance to the next band is the least at one k-point, among the states within 0.1 eV of the edge.", "Spin–orbit coupling on its heavy atoms can change the masses markedly.", "Coordinates of k are in the reciprocal axes of the conventional cell.", "The remaining notes are on the crystal's structure and ground state.", "r²SCAN puts Cu's and Ag's filled d levels too high, so such a compound's gap is typically 0.6 to 1.1 eV too narrow, and can close."], "structure": {"cell": {"a": 17.248, "b": 3.907, "c": 8.325, "beta": 104.38}, "sites": [["Ag", "4i", 0.025, 0, 0.7153], ["Y", "4i", 0.3355, 0, 0.4106], ["Sn", "4i", 0.3675, 0, 0.9231], ["S", "2a", 0, 0, 0], ["S", "2d", 0, 0.5, 0.5], ["S", "4i", 0.1713, 0, 0.3559], ["S", "4i", 0.1827, 0, 0.8227]], "relaxed_in": "r²SCAN", "starting_structure": "a calculated one from the Open Quantum Materials Database"}, "values": {"electron_mass_mₑ": 0.3, "electron_masses_by_direction_mₑ": {"at 5° from a": 0.2, "along b": 0.32, "at 5° from the normal to the ab plane": 0.54}, "electron_density_of_states_mass_mₑ": 0.31, "effective_density_of_conduction_states_at_300_K_per_cm3": 4.3e+18, "conduction_bottom_at": "zone-boundary point k = (1, 0, 0)", "distance_to_the_next_conduction_band_eV": 0.63, "hole_mass_mₑ": 0.38, "hole_masses_by_direction_mₑ": {"along b": 0.22, "normal to the ab plane": 0.49, "along a": 0.75}, "hole_density_of_states_mass_mₑ": 0.41, "effective_density_of_valence_states_at_300_K_per_cm3": 6.5e+18, "valence_top_at": "zone-boundary point k = (1, 0, −0.5)", "distance_to_the_next_valence_band_eV": 0.39}, "ground_state": {"method": "r²SCAN", "program": "dft", "energy_above_hull_meV_per_atom": 83, "magnetic_order": "none"}, "run_times": {"this_property": ["r²SCAN single point with band energies, 6 runs (12 atoms, 36 k-points): from 4 s (bands at 60 k-points) to 22 s (bands at 263 k-points) on 16 vCPUs, summing to 93 s.", "BoltzTraP2, band interpolation and Boltzmann transport (12 atoms, 3 bands, 709 irreducible k-points): 22 s on 4 vCPUs (Intel Xeon).", "Together these used 26 vCPU-minutes."]}}